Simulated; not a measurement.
{"formula": "Y2CO", "space_group": "C2/c", "property": "electric field gradients and quadrupole couplings", "method": {"name": "r²SCAN", "program": "dft", "known_error": "In our tests on 74 crystals, 83 quadrupole couplings of various elements lay typically 10% from the measured ones, and within 25% four times in five, though small ones can be far off."}, "notes": ["The gradients are for atoms at rest. Vzz is the tensor's principal value of largest size. A coupling is the size of eQVzz/h, for the isotope's tabulated quadrupole moment Q (Stone, IAEA, INDC(NDS)-0833, 2021). A site's number counts its element's sites in the structure's order."], "caution": "Some of these results are doubtful; see the notes after them.", "structure": {"cell": {"a": 7.002, "b": 14.03, "c": 6.082, "beta": 124.99}, "sites": [["Y", "8f", 0.246, 0.0622, 0.2418], ["Y", "8f", 0.2498, 0.1873, 0.7578], ["C", "4e", 0, 0.6864, 0.25], ["C", "4e", 0, 0.9384, 0.25], ["O", "4e", 0, 0.1882, 0.25], ["O", "4e", 0, 0.437, 0.25]], "relaxed_in": "r²SCAN", "starting_structure": "a calculated one from the Alexandria database"}, "values": {"sites": {"Y1": {"Vzz_1e21_V_per_m2": -13.8, "asymmetry": 0.8}, "Y2": {"Vzz_1e21_V_per_m2": 2.69, "asymmetry": 0.22}, "C1": {"Vzz_1e21_V_per_m2": -0.43, "asymmetry": 0.75}, "C2": {"Vzz_1e21_V_per_m2": -0.33, "asymmetry": 0.41}, "O1": {"Vzz_1e21_V_per_m2": -1.19, "asymmetry": 0.7, "Vzz_axis": "at 54° to its shortest bond (to Y)", "isotope": "17O", "quadrupole_coupling_size_MHz": 0.739, "highest_NQR_line_MHz": 0.205}, "O2": {"Vzz_1e21_V_per_m2": -0.59, "asymmetry": 0.28, "Vzz_axis": "along a", "isotope": "17O", "quadrupole_coupling_size_MHz": 0.363, "highest_NQR_line_MHz": 0.107}}}, "ground_state": {"method": "r²SCAN", "program": "dft", "energy_above_hull_meV_per_atom": 0, "magnetic_order": "none"}, "notes_on_the_results": {"notes": ["By Löwdin's projections, O1's p orbital along the axis of Vzz holds 1.68 electrons, and the two across it 1.67 each on average; O2's p orbital along the axis of Vzz holds 1.67 electrons, and the two across it 1.67 each on average. These counts move charge from anions to cations, so they compare only between sites with like neighbours, and to about 0.03 electron. In our tests an imbalance of under 0.2 electron followed the gradient poorly.", "At Y1, Y2, C1 and C2, a coarser mesh of k-points may change the gradient by up to a quarter, or by 0.04 × 10²¹ V/m² where it is small.", "The remaining notes are on the crystal's structure and ground state.", "The ground state's bands, in r²SCAN, touch or overlap only slightly, and that functional can close a real gap."]}, "run_times": {"this_property": ["r²SCAN single point with electric field gradients, 2 runs (16 atoms): 13 s (384 k-points) and 20 s (825 k-points) on 16 vCPUs (AMD EPYC).", "r²SCAN single point (16 atoms, 384 k-points): 19 s on 16 vCPUs (AMD EPYC).", "Together these used 14 vCPU-minutes."]}}